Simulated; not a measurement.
{"material": "YNi2", "space_group": "Fd-3m (227)", "method": "Plane-wave PAW DFT in our DFT code, on a perfect, fully ordered crystal, which may really be disordered, or stable only at another pressure or temperature. The main method, r²SCAN, relaxed it at 0 K within its space group, and searched its primitive cell for a lower electronic or magnetic state. Its Fermi surface is in r²SCAN, PBEsol, LAK (the meta-GGA of Lebeda, Aschebrock and Kümmel), HSE06 and r²SCAN with spin–orbit coupling, all from that structure and any moments, with no further search. Spin–orbit coupling is left out unless it's named. The interpolated bands were cut into sheets at a row of energies, for a thermal mean at 295 K, and Chambers's formula was summed over the electrons' semiclassical orbits on them, without magnetic breakdown. Except in any section on phonons, the scattering isn't calculated. Every state is assumed to have either the same mean free path λ or the same relaxation time, whose size then cancels from the weak-field Hall coefficient. In r²SCAN, PBEsol, LAK, HSE06 and r²SCAN with spin–orbit coupling the sheets are the program's coarser ones, since the run with the usual ones failed. The Hall tensors for assumed scattering in r²SCAN, PBEsol, LAK, HSE06 and r²SCAN with spin–orbit coupling, at 295 K, and any bands' parts of them, come instead from further runs, in which our own code summed the weak-field limit of Chambers's formula over the sheets' triangles, with no orbits. Those sheets were cut at the usual accuracy.", "definitions": "The Hall tensor R is that of E = (R B) × J, and is negative for electrons. Its mean is a third of its trace. The Hall density is 1/|eR|, from that mean, and counts the carriers only for a single round pocket. ρλ is the resistivity times an equal path, and its mean is that of the mean conductivity. The Hall mobility is the size of the mean R over the mean resistivity, so in an anisotropic metal it mixes directions. It's left out where the anisotropy is extreme, or puts it above the mobility for every choice of axes. The ballistic conductance is per area of the named plane. x lies along a, y in the plane of a and b, and z at right angles to both.", "tests": "Our tests, as shares of a Hall tensor's largest component (or of 0.5e-10 m³/C, if that is more), for assumed scattering: in the main method, finer meshes and sheets moved about 4,000 metals' tensors at 0 K by a median 0.3%, about one in 100 by over 10%, and the worst by 56%. Our own sum over the triangles stands in for the orbits where the usual sheets failed, where ρλ differs over tenfold between directions, or where the tensors at 0 and 295 K lie very far apart. In PBEsol, VASP with BoltzTraP2 repeated 131 cells of up to 8 atoms within a median 2.5% for equal paths and 5% for equal times, though a tenth were over about 20% off, and the worst 73%. The finer settings moved the mean transverse magnetoresistance at 100 T nm by a median 0.3% of itself and up to 20%, where it's over 0.001%. HSE06's k-mesh is twice as coarse as the others', and neither it nor the phonons' meshes were tested.", "lab_check": "Our Hall coefficients missed their lab check, which was fixed beforehand for equal paths. In 15 nonmagnetic compounds at room temperature, two of them silicides and none an aluminide, the main method's differed from the measured ones by a median 59%, with one sign wrong, and 5 of 14 elements' signs were wrong too. For equal times the compounds' differed by 57%, with no sign wrong. With the phonons' own scattering they differed by 39%, with no sign wrong, in the 14 that gave a value. Most of the measurements are of films or were read off figures, and three doubtful ones were left out. Other studies of three of our worst misses, which we looked for only afterwards, differ from those used by up to tenfold and lie nearer to ours, so these figures may overstate our errors up to twofold.", "series": ["Crystals in Fd-3m with 4 Ni and 2 X in the primitive cell: Hall coefficients", "Crystals in Fd-3m with 2 Y and 4 X in the primitive cell: Hall coefficients"], "doubts": ["Some of these results are doubtful; see the notes after them."], "with_the_phonons'_scattering": "Its phonons weren't calculated, so its stability is unchecked too.", "Hall_coefficient_at_295_K_for_assumed_scattering_1e-10_m3_C": {"r²SCAN": {"equal_mean_free_paths": -1.56, "equal_relaxation_times": 2.87}, "PBEsol": {"equal_mean_free_paths": -2.08, "equal_relaxation_times": 2.76}, "LAK": {"equal_mean_free_paths": 1.89, "equal_relaxation_times": 3.89}, "HSE06": {"equal_mean_free_paths": -4.35, "equal_relaxation_times": 1.12}, "r²SCAN with spin–orbit coupling": {"equal_mean_free_paths": -1.2, "equal_relaxation_times": 3.13}}, "its_mean_for_equal_paths": {"sign": "The methods disagree on its sign.", "range_across_methods_1e-10_m3_C": 6.24, "as_percent_of_their_mean_size": 280.0, "equal_times_give_the_opposite_sign_in": ["r²SCAN", "PBEsol", "HSE06", "r²SCAN with spin–orbit coupling"]}, "from_that_mean": {"LAK": {"sign": "as of holes", "Hall_density_1e22_per_cm3": 3.31, "Hall_density_per_atom": 0.498, "Hall_mobility_for_each_nm_of_path_cm2_V_s": 0.852}}, "by_band_in_r²SCAN_for_equal_paths": {"about": "The bands near the Fermi level, upwards in energy, but for those with next to no part. Two that a screw axis sticks together on a face of the zone count as one.", "bands": [{"percent_of_the_conductivity": 2.2, "part_of_the_mean_Hall_coefficient_1e-10_m3_C": 0.903}, {"percent_of_the_conductivity": 42.0, "part_of_the_mean_Hall_coefficient_1e-10_m3_C": 7.55}, {"percent_of_the_conductivity": 45.6, "part_of_the_mean_Hall_coefficient_1e-10_m3_C": -6.93}, {"percent_of_the_conductivity": 9.8, "part_of_the_mean_Hall_coefficient_1e-10_m3_C": -2.83}, {"percent_of_the_conductivity": 0.4, "part_of_the_mean_Hall_coefficient_1e-10_m3_C": -0.256}]}, "magnetoresistance": {"about": "The rise of the resistivity in a field, in % and to no finer than 0.001, for equal paths. It depends only on the field times the path. A mean is over fields and currents along x, y and z. These values have no lab check.", "transverse_mean": {"r²SCAN": {"100 T nm": 3.4, "1000 T nm": 64.0}, "PBEsol": {"100 T nm": 3.1, "1000 T nm": 60.0}, "LAK": {"100 T nm": 2.7, "1000 T nm": 62.0}, "HSE06": {"100 T nm": 3.6, "1000 T nm": 74.0}, "r²SCAN with spin–orbit coupling": {"100 T nm": 3.2, "1000 T nm": 62.0}}, "longitudinal_mean": {"r²SCAN": {"100 T nm": 0.9, "1000 T nm": 12.0}, "PBEsol": {"100 T nm": 0.68, "1000 T nm": 9.3}, "LAK": {"100 T nm": 0.8, "1000 T nm": 14.0}, "HSE06": {"100 T nm": 1.4, "1000 T nm": 17.0}, "r²SCAN with spin–orbit coupling": {"100 T nm": 0.72, "1000 T nm": 11.0}}}, "Fermi_surface": {"r²SCAN": {"rho_lambda_1e-16_ohm_m2": 22.5, "mean_speed_1e5_m_s": 4.0, "ballistic_conductance_1e15_S_m2": {"(001)": 0.318, "(110)": 0.334, "(111)": 0.343}}, "PBEsol": {"rho_lambda_1e-16_ohm_m2": 22.2, "mean_speed_1e5_m_s": 3.82, "ballistic_conductance_1e15_S_m2": {"(001)": 0.32, "(110)": 0.34, "(111)": 0.351}}, "LAK": {"rho_lambda_1e-16_ohm_m2": 22.1, "mean_speed_1e5_m_s": 3.95, "ballistic_conductance_1e15_S_m2": {"(001)": 0.327, "(110)": 0.34, "(111)": 0.346}}, "HSE06": {"rho_lambda_1e-16_ohm_m2": 19.0, "mean_speed_1e5_m_s": 5.21, "ballistic_conductance_1e15_S_m2": {"(001)": 0.377, "(110)": 0.397, "(111)": 0.407}}, "r²SCAN with spin–orbit coupling": {"rho_lambda_1e-16_ohm_m2": 23.0, "mean_speed_1e5_m_s": 3.97, "ballistic_conductance_1e15_S_m2": {"(001)": 0.313, "(110)": 0.328, "(111)": 0.337}}}, "at_0_K": {"Hall_coefficient_1e-10_m3_C": {"r²SCAN": {"equal_mean_free_paths": -6.41, "equal_relaxation_times": 1.98}}, "largest_change_of_a_component_with_finer_meshes_and_sheets_in_r²SCAN": {"equal_mean_free_paths": {"1e-10_m3_C": 0.005, "percent_of_the_largest_component": 0.1}, "equal_relaxation_times": {"1e-10_m3_C": 0.009, "percent_of_the_largest_component": 0.4}}}, "second_code": {"method": "VASP 6.6.1's PBEsol bands on the same structure, interpolated by BoltzTraP2 and summed at 295 K by our own code. That interpolation converges slowly where bands cross, so its values on a coarser mesh are given too.", "Hall_coefficient_1e-10_m3_C_from_1834_distinct_k_points": {"equal_mean_free_paths": -2.54, "equal_relaxation_times": 1.88}, "Hall_coefficient_1e-10_m3_C_from_770_distinct_k_points": {"equal_mean_free_paths": -2.13, "equal_relaxation_times": 1.54}, "largest_difference_from_dft's_PBEsol_as_percent_of_its_largest_component": {"equal_mean_free_paths": 22.0, "equal_relaxation_times": 32.0}}, "copper_calculated_likewise": {"Hall_coefficient_at_295_K_1e-10_m3_C": {"with_the_phonons'_scattering": {"r²SCAN": -0.399, "PBEsol": -0.389, "RPBE": -0.477}, "equal_mean_free_paths": {"r²SCAN": -0.357, "PBEsol": -0.358, "LAK": -0.35, "HSE06": -0.375}, "equal_relaxation_times": {"r²SCAN": -0.452, "PBEsol": -0.453, "LAK": -0.444, "HSE06": -0.472}}, "transverse_magnetoresistance_at_100_T_nm_percent": {"r²SCAN": 0.027, "PBEsol": 0.027, "LAK": 0.027, "HSE06": 0.028}}, "structure_in_r²SCAN": {"conventional_cell": {"lengths_A": [7.1224, 7.1224, 7.1224], "angles_deg": [90.0, 90.0, 90.0]}, "primitive_vectors_A": [[0.0, 3.5612, 3.5612], [3.5612, 0.0, 3.5612], [3.5612, 3.5612, 0.0]], "fractional_sites": [["Y", 0.75, 0.75, 0.75], ["Y", 0.5, 0.5, 0.5], ["Ni", 0.125, 0.125, 0.125], ["Ni", 0.125, 0.125, 0.625], ["Ni", 0.125, 0.625, 0.125], ["Ni", 0.625, 0.125, 0.125]]}, "notes_on_the_results": {"doubts": ["In HSE06 the program warned of a possible lower state, with a gap or unpaired spins, though true metals can get that warning too. None was searched for.", "The mean Hall coefficient's sign depends on the scattering: r²SCAN's for equal paths is the opposite of that for equal times, and so may be wrong.", "In r²SCAN its bands' parts of the mean Hall coefficient for equal paths nearly cancel, so unequal scattering could change even its sign."]}, "run_times": ["r²SCAN relaxation of the crystal, with a search for lower electronic states, in our DFT code (6 atoms): 47 s on 32 vCPUs (Intel Xeon).", "r²SCAN Fermi sheets at 295 K, with their orbits in a magnetic field, in our DFT code, in which at least one calculation stopped for want of memory: 95 s on 16 vCPUs (Intel Xeon).", "r²SCAN Fermi sheets at 295 K, with their orbits in a magnetic field, in our DFT code (6 atoms): 59 s on 16 vCPUs (Intel Xeon).", "r²SCAN Fermi sheets at 0 K, with their orbits in a magnetic field, in our DFT code, 2 runs (6 atoms): 14 to 46 s each on 16 vCPUs (AMD EPYC).", "PBEsol Fermi sheets at 295 K, with their orbits in a magnetic field, in our DFT code, in which at least one calculation stopped for want of memory: 36 s on 16 vCPUs (AMD EPYC).", "PBEsol Fermi sheets at 295 K, with their orbits in a magnetic field, in our DFT code (6 atoms): 40 s on 16 vCPUs (Intel Xeon).", "LAK Fermi sheets at 295 K, with their orbits in a magnetic field, in our DFT code, in which at least one calculation stopped for want of memory: 133 s on 16 vCPUs (Intel Xeon).", "LAK Fermi sheets at 295 K, with their orbits in a magnetic field, in our DFT code (6 atoms): 35 s on 16 vCPUs (AMD EPYC).", "HSE06 Fermi sheets at 295 K, with their orbits in a magnetic field, in our DFT code, in which at least one calculation stopped for want of memory: 105 s on 16 vCPUs (Intel Xeon).", "HSE06 Fermi sheets at 295 K, with their orbits in a magnetic field, in our DFT code (6 atoms): 47 s on 16 vCPUs (Intel Xeon).", "r²SCAN with spin–orbit coupling Fermi sheets at 295 K, with their orbits in a magnetic field, in our DFT code, in which at least one calculation stopped for want of memory: 84 s on 16 vCPUs (AMD EPYC).", "r²SCAN with spin–orbit coupling Fermi sheets at 295 K, with their orbits in a magnetic field, in our DFT code (6 atoms): 51 s on 16 vCPUs (Intel Xeon).", "r²SCAN Fermi sheets at 295 K, for the sum over their triangles, in our DFT code (6 atoms): 569 s on 16 vCPUs (Intel Xeon).", "PBEsol Fermi sheets at 295 K, for the sum over their triangles, in our DFT code (6 atoms): 171 s on 16 vCPUs (AMD EPYC).", "LAK Fermi sheets at 295 K, for the sum over their triangles, in our DFT code (6 atoms): 555 s on 16 vCPUs (Intel Xeon).", "HSE06 Fermi sheets at 295 K, for the sum over their triangles, in our DFT code (6 atoms): 601 s on 16 vCPUs (Intel Xeon).", "r²SCAN with spin–orbit coupling Fermi sheets at 295 K, for the sum over their triangles, in our DFT code, in which at least one calculation stopped for want of memory: 66 s on 16 vCPUs (AMD EPYC 9755).", "r²SCAN with spin–orbit coupling Fermi sheets at 295 K, for the sum over their triangles, in our DFT code (6 atoms): 292 s on 32 vCPUs (AMD EPYC)."]}